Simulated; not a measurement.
{"formula": "Cu3MgO4", "space_group": "Pmm2", "property": "effective masses", "method": {"name": "r²SCAN without spin–orbit coupling or phonons, as the bare bands' conductivity masses, averaged over each edge's carriers at 300 K", "program": "The DFT code and BoltzTraP2 26.3.1", "known_error": "Our tests don't cover masses that fail their checks, or that are from a gap under 0.1 eV."}, "notes": ["Carrier masses, by BoltzTraP2 on the DFT code's bands in r²SCAN without spin–orbit coupling, whose gap is 0.10 eV. They are averaged over the carriers in all of a band edge's valleys at 300 K, with one relaxation time. The figures in these notes are only a guide, and aren't given as values.", "Values are capped at 50 mₑ. A heavier mass is only rough, and the interpolation's noise can make it far too light.", "The remaining notes are on the crystal's structure and ground state.", "r²SCAN can choose the wrong magnetic order, or give one to a crystal that really has none."], "caution": "Some of these results are doubtful; see the notes after them.", "values": {"electron_mass_mₑ": null, "hole_mass_mₑ": null}, "structure": {"cell": {"a": 3.965, "b": 18.828, "c": 3.207}, "sites": [["Cu", "1a", 0, 0, 0], ["Cu", "2g", 0, 0.1687, 0.2012], ["Cu", "2g", 0, 0.3317, 0.202], ["Cu", "2h", 0.5, 0.0825, 0.5499], ["Cu", "2h", 0.5, 0.4184, 0.5324], ["Mg", "1b", 0, 0.5, 0.9875], ["Mg", "2h", 0.5, 0.2504, 0.7472], ["O", "1c", 0.5, 0, 0.9068], ["O", "1d", 0.5, 0.5, 0.8886], ["O", "2g", 0, 0.0791, 0.4934], ["O", "2g", 0, 0.2504, 0.8449], ["O", "2g", 0, 0.4236, 0.4761], ["O", "2h", 0.5, 0.1732, 0.2627], ["O", "2h", 0.5, 0.3266, 0.2584]], "relaxed_in": "r²SCAN", "starting_structure": "a calculated one from the Alexandria database"}, "ground_state": {"method": "r²SCAN", "program": "dft", "energy_above_hull_meV_per_atom": 56, "magnetic_order": "antiferromagnetic"}, "notes_on_the_results": {"notes": ["Electrons: 2.32 mₑ along a, 3.28 along c and 6200 along b, with a harmonic mean of 4.07. Their density-of-states mass, with all bands and valleys, is 3.34 mₑ. At the edge's own wavevector, the next band of its spin lies 0.73 eV higher. Among the states within 0.1 eV of the edge, that vertical distance falls to about 0.65 eV.", "Holes: 1.22 mₑ along c, 5.62 along a and 390 along b, with a harmonic mean of 2.99. Their density-of-states mass, with all bands and valleys, is 3.42 mₑ. At the edge's own wavevector, the next band of its spin lies 0.44 eV lower. Among the states within 0.1 eV of the edge, that vertical distance falls to about 0.34 eV.", "The magnetic cell is twice as large as the crystal's primitive cell. That folds the bands, so the next band can be the same one, brought from another wavevector.", "With a gap under 0.1 eV the masses are unsure, since a slight error in the levels could close it, or change a light mass greatly.", "The remaining notes are on the crystal's structure and ground state.", "In its magnetic order, a distortion shifts atoms by up to 0.01 Å, which is averaged out in the structure that is given.", "Without a U, the gap in r²SCAN of a compound with moments on an open d shell can be several times too narrow."]}, "run_times": {"this_property": ["r²SCAN single point with band energies, 9 runs (48 atoms, 192 k-points, spin-polarised): from 3.6 min (bands at 51 k-points) to 6.6 min (bands at 160 k-points) on 16 vCPUs (AMD EPYC), summing to 47 min.", "BoltzTraP2, band interpolation and Boltzmann transport (48 atoms, 8 bands, 507 irreducible k-points): 6 s on 4 vCPUs (AMD EPYC).", "Together these used 13 vCPU-hours."]}}